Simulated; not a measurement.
{"step": "cyclo[CH(SiI)CHCHCHCH]* → cyclo[CH(Si)CHCHCHCH]* + I*", "face": "C54-TiSi₂(131)", "about": "Part of a network of reactions for the thermal atomic layer deposition of TiSi2 on itself. The slab was cut from the crystal at rev-vdW-DF2's lattice (a = 4.805, b = 8.267, c = 8.541 Å), and is 7.5 Å thick, with its lowest 50% of atoms held and Si and Ti outermost. In rev-vdW-DF2 its surface energy is 10% above that of the lowest face that was tried, (111), at chemical potentials midway between those of the film's equilibria with its two neighbouring solids. In rev-vdW-DF2's tests of this slab with Cl, CO and an adatom, a finer k-mesh than the energies' moved an energy of adsorption by up to 0.01 eV (0.8%), a wider cell (where the site was the same) by 0.008 eV (0.5%), and more held layers by 0.01 eV (0.7%), where the percentages are of those energies' mean size. By rev-vdW-DF2's static energies this ending would take up more Si even at the film's Si-poor limit, so a lone fragment here binds to a face that would probably be partly covered. The film is taken to be this form of the crystal, though it may grow in another, or be amorphous.", "method": "Plane-wave PAW DFT in our DFT code. rev-vdW-DF2 made the structures and vibrations, from starts that learned potentials proposed, and r²SCAN+rVV10, optB88-vdW and RPBE are single points on those structures. optB88-vdW is close kin to rev-vdW-DF2, so their agreement shows little, and RPBE has no dispersion, so it binds large fragments too weakly. A star marks what is adsorbed. Each fragment is alone in its cell on a clean face, where a film that grows is crowded and rough. Energies are electronic, with no zero-point energy unless they say so. The slab is Ti24Si48, with its lowest 36 atoms held, in a cell of 1.11 nm² by 25 Å, with a dipole correction. Its k-mesh is 2×2 shifted for structures and 3×3 shifted for energies, which are extrapolated from a Gaussian smearing of 0.2 eV. Each energy had a search for lower electronic states. rev-vdW-DF2's also tested for a magnet, and the other methods have spin only where it found one. Wavenumbers are with the slab held still, so by the reduced mass the stretch of a bond to one of its atoms is too low, by up to about half where that atom is much the lighter. Reactants and products are each at their lowest found, and apart, from runs that aren't among those timed here. Atoms count as bonded within 1.22 times the sum of their covalent radii plus 0.1 Å, and hollows of different stacking aren't told apart.", "search": "The learned potential PET-MAD began 18 scans and 40 guesses with the bonds half made, and refined the lowest, which it also tried at 24 other places. Another learned potential climbed from 32 copies of the lowest tops. DFT tried 3 of the lowest paths, and a lower one may exist. Moves between sites and conformers are taken to be faster than the step. One calculator jumped between all these structures, which is the likely cause of any warning on its trajectory's energy.", "known_errors": ["Against 15 barriers of small molecules on Ru, Rh, Ir and NiAl, derived from measurements (three are those of functionals that match molecular beams, one of them RPBE), the mean absolute error was 0.41 eV (46% of the mean size) in rev-vdW-DF2, 0.50 (55%) in r²SCAN+rVV10, 0.35 (39%) in optB88-vdW and 0.16 (18%) in RPBE. On average rev-vdW-DF2 put the 7 from the gas 0.56 eV (77%) too low, the 5 splittings on the surface 0.29 eV (31%) too low and the 3 recombinations 0.28 eV (22%) too high. In rev-vdW-DF2, 29 differences between them of over 0.2 eV (0.87 on average) were 58% off, and 86% had the right sign. So rev-vdW-DF2 missed our pass mark (0.2 eV and 25%, with differences under 50% off and 85% right in sign). RPBE met it. Trends between faces are barely tested. No measured case had a halogen, a precursor or a large ligand, or was on Mo or a silicide.", "A random 162 steps were searched again on PET-MAD alone, about three times as hard and from another seed. In rev-vdW-DF2 its top was over 0.1 eV lower (about 14% of a typical barrier) in 24, and that much higher in 11. Only 10 of the lower ones were converged saddles that lead to the products, and those were at most 0.5 eV lower.", "As a test of the program alone, VASP made r²SCAN+rVV10 single points on the same structures for 1099 steps of smaller fragments without spin. Its barriers differed from our DFT code's by a mean 0.004 eV (0.6% of their mean size), and by at most 0.03."], "outcome": "The top is a saddle that was converged on DFT's forces, with a negative curvature along its mode. DFT relaxations from its two sides gave the structures before and after it. Those could stop at 0.05 eV/Å, so either may be a shelf and no true minimum.", "top_above_the_reactants_eV": {"rev-vdW-DF2": 0.33, "r²SCAN+rVV10": 0.4, "optB88-vdW": 0.31, "RPBE": 0.36, "range": "0.09 eV, 26% of their mean size (0.09 eV without RPBE)"}, "reaction_energy_eV": {"rev-vdW-DF2": -0.76, "r²SCAN+rVV10": -0.89, "optB88-vdW": -0.88, "RPBE": -1.18, "range": "0.42 eV, 45% of their mean size (0.13 eV without RPBE)", "signs": "agree"}, "rates": {"about": "By transition-state theory, at kT/h over the highest in free energy of the top and the two sides, with no tunnelling, diffusion or count of equivalent paths. Where two fragments meet, a constant is per site, and is to be multiplied by both coverages. The adsorbate's atoms vibrate harmonically on a rigid slab, with imaginary modes and those under 50 cm⁻¹ raised to that, which understates the entropy of what is loosely bound.", "°C": [200, 300, 400], "forward": {"rev-vdW-DF2_zero_point_change_to_the_top_eV": -0.01, "rev-vdW-DF2_prefactor_over_the_top_at_300_°C_per_s": "2.1e+12", "log10_rate_constant_per_s": {"rev-vdW-DF2": [8.9, 9.5, 9.9], "r²SCAN+rVV10": [8.2, 8.9, 9.4], "optB88-vdW": [9.1, 9.7, 10.1], "RPBE": [8.6, 9.2, 9.7], "range": [0.9, 0.8, 0.7], "range_without_RPBE": [0.9, 0.8, 0.7]}}, "backward": {"rev-vdW-DF2_zero_point_change_to_the_top_eV": -0.04, "rev-vdW-DF2_prefactor_over_the_top_at_300_°C_per_s": "2.2e+11", "log10_rate_constant_per_s": {"rev-vdW-DF2": [0.2, 2.1, 3.5], "r²SCAN+rVV10": [-1.9, 0.4, 2.0], "optB88-vdW": [-0.9, 1.2, 2.7], "RPBE": [-4.7, -1.9, 0.1], "range": [4.9, 4.0, 3.4], "range_without_RPBE": [2.1, 1.7, 1.5]}}}, "in_rev-vdW-DF2": {"apart": {"cyclo[CH(SiI)CHCHCHCH]*": "I to 1 Ti; Si to 2 Si and 2 Ti; C to 1 Ti (×2); C to 2 Ti; C to 1 Si", "I*": "I to 1 Ti", "cyclo[CH(Si)CHCHCHCH]*": "Si to 3 Si and 2 Ti; C to 1 Ti (×2)"}, "along_the_path": {"before": {"eV_against_the_top_on_the_structures_mesh": -0.36, "parting_I1–Si2_Å": 2.77, "bonded": "I to 1 Ti; Si to 2 Si and 2 Ti; C to 1 Ti (×2); C to 2 Ti; C to 1 Si"}, "top": {"eV_against_the_top_on_the_structures_mesh": 0.0, "parting_I1–Si2_Å": 4.2, "bonded": "I to 1 Si and 1 Ti; Si to 2 Si and 2 Ti; C to 1 Ti (×2); C to 2 Ti; C to 1 Si"}, "after": {"eV_against_the_top_on_the_structures_mesh": -0.56, "parting_I1–Si2_Å": 6.38, "bonded": "I to 1 Ti; Si to 2 Si and 2 Ti; C to 1 Ti (×2); C to 2 Ti; C to 1 Si"}}, "at_the_top": {"bonds_to_the_slab_Å": {"I1–Si(s)": [3.01], "I1–Ti(s)": [3.02], "Si2–Si(s)": [2.37, 2.65], "Si2–Ti(s)": [2.51, 2.63], "C5–Ti(s)": [2.64], "C7–Ti(s)": [2.29], "C9–Ti(s)": [2.4, 2.44], "C11–Si(s)": [1.97]}, "own_bonds_Å": {"Si2–C3": 1.96, "C3–C5": 1.5, "C5–C7": 1.38, "C7–C9": 1.45, "C3–C11": 1.57, "C9–C11": 1.53}, "bader_charge_e": -1.74, "bader_charges_e": {"I1": -0.5, "Si2": 0.33, "C3": -0.56, "C5": -0.12, "C7": -0.17, "C9": -0.36, "C11": -0.58}, "work_function_eV": {"clean": 4.38, "with_it": 4.25}, "d_band_centre_of_the_bonded_atoms_when_clean_eV": 1.09, "largest_move_of_a_slab_atom_Å": 0.2, "wavenumbers_cm-1": "4i 50 79 111 130 161 188 251 269 286 310 454 558 614 691 720 768 779 846 865 903 980 984 1013 1044 1074 1135 1200 1233 1322 1456 2886 2945 2969 3070 3117", "structure_Å": "I1 0.00 0.00 2.18; Si2 -2.10 -3.53 1.35; C3 -3.21 -4.72 2.44; H4 -2.75 -4.76 3.45; C5 -4.65 -4.29 2.51; H6 -4.96 -3.33 2.91; C7 -5.49 -5.34 2.22; H8 -6.58 -5.30 2.32; C9 -4.77 -6.45 1.64; H10 -5.14 -7.47 1.82; C11 -3.28 -6.15 1.80; H12 -2.71 -6.91 2.35; Si(s) 0.57 -0.25 -0.76; Ti(s) -1.61 -1.44 0.06; Si(s) -3.29 -3.35 -0.69; Ti(s) -0.62 -4.39 -0.64; Si(s) -2.56 -5.78 0.01; Ti(s) -5.33 -4.78 0.01; Ti(s) -4.42 -7.57 -0.50"}}, "run_times": ["a search for a fragment's poses with the learned potential PET-MAD (84 atoms): 773 s on 16 vCPUs (AMD EPYC).", "a search for a step's saddles with the learned potential PET-MAD (84 atoms): 1,244 s on 16 vCPUs (Intel Xeon).", "rev-vdW-DF2 search for a saddle and its ends in our DFT code, with the learned potential PET-MAD choosing the steps, 2 runs (84 atoms): 448 to 779 s each on 16 vCPUs (AMD EPYC).", "rev-vdW-DF2 relaxation of a slab in our DFT code (72 atoms): 31 s on 16 vCPUs (AMD EPYC).", "rev-vdW-DF2 single point on a slab in our DFT code, with a search for lower electronic states, 3 runs (72 to 84 atoms): 14 to 395 s each on 16 vCPUs (AMD EPYC, Intel Xeon).", "r²SCAN+rVV10 single point on a slab in our DFT code, with a search for lower electronic states, 2 runs (72 to 84 atoms): 104 to 204 s each on 16 vCPUs (AMD EPYC, Intel Xeon).", "optB88-vdW single point on a slab in our DFT code, with a search for lower electronic states, 2 runs (72 to 84 atoms): 31 to 267 s each on 16 vCPUs (AMD EPYC, Intel Xeon).", "RPBE single point on a slab in our DFT code, with a search for lower electronic states, 2 runs (72 to 84 atoms): 40 to 74 s each on 16 vCPUs (Intel Xeon).", "searches for saddles and their ends with a learned potential, and not DFT (84 atoms): 44 s on one shared H100.", "rev-vdW-DF2 force constants of an adsorbate by finite differences in our DFT code, 2 runs (84 atoms): 474 to 588 s each on 16 vCPUs (AMD EPYC, Intel Xeon)."]}